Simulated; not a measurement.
{"formula": "UNi2Ge2", "space_group": "I4/mmm", "property": "phonon-limited electrical resistivity", "method": {"name": "An attempt at harmonic phonons and their coupling to each spin's electrons by linear response in PBEsol, without spin–orbit coupling", "program": "dft", "known_error": "It leaves out magnons and disorder of the spins, and in our tests it gave 0.24 to 0.79 times the measured resistivities of seven magnets that are ordered at 300 K, and Fe's current a polarisation of 21%, against 77% measured in a film (arXiv:2412.20531), but no crystal in those tests has f electrons among its bands."}, "notes": ["It's in PBEsol since we don't run r²SCAN's linear response on magnets.", "The remaining notes are on the crystal's structure and ground state.", "A real form can lie above another if it is made at high pressure or temperature. DFT can also misrank two forms, as r²SCAN puts rutile above anatase, and hcp Co above bcc.", "A partly filled 5f shell has several states in r²SCAN, and a calculation can end in one that is up to 0.1 eV per atom above the lowest, with another gap and another ranking of the magnetic orders. In our tests, r²SCAN's volumes for metals with moments on uranium ran from 4% too small to 7% too large.", "DFT can miss strong correlation in the 5f bands of uranium, so the real states at the Fermi level may be quite different.", "r²SCAN can give a metal moments that are too large, or that the real one lacks, and can choose the wrong order."], "caution": "The crystal's structure or ground state is in some doubt; see the notes after the results.", "values": {"resistivity_300K_microohm_cm": null}, "structure": {"cell": {"a": 4.13, "c": 9.462}, "sites": [["U", "2a", 0, 0, 0], ["Ni", "4d", 0, 0.5, 0.25], ["Ge", "4e", 0, 0, 0.3683]], "relaxed_in": "r²SCAN", "starting_structure": "a measured one from the Crystallography Open Database"}, "measured": ["The measured Néel temperature of its U atoms is 77 K, by resonant x-ray scattering, on a single crystal (Wermeille et al., “Investigation of Magnetism in UNi₂Ge₂ by Using X-ray Resonant Exchange Scattering”)."], "ground_state": {"method": "r²SCAN", "program": "dft", "energy_above_hull_meV_per_atom": 13, "magnetic_order": "antiferromagnetic", "kind_of_order_is_decided_in_this_method": false}, "notes_on_the_results": {"notes": ["No value is given. In PBEsol it has an imaginary harmonic phonon, of 3.9i meV at Γ, as folded into the magnetic cell's zone. In this magnetic order the crystal may distort, or be held by its atoms' own motion, or the functional may be wrong. A mode this small can also come from too few k-points. Over the two modes of that frequency, Ni has 52% of the atoms' mean square displacement and Ge 41%. That displacement is 100% in the plane of a and b. Of the mean square motion between Ni and its nearest neighbours (Ge), nearly all is across the bonds. The run stops at the first phonon past about 2.5i meV, so any that it hadn't reached may be more strongly imaginary. For the linear response, the crystal was first relaxed again in PBEsol, where its volume is 4.6% smaller and its cell's proportions change by 5%. The moments within its atoms' spheres are 25% below the ground state's. PBEsol treats the f electrons of U as ordinary band electrons, which is wrong where they are nearly localised.", "The remaining notes are on the crystal's structure and ground state.", "The crystal lies 13 meV per atom above another structure of this formula, one built by analogy with a form of UCo₂Ge₂, in space group P4/nmm.", "The ground state's moments on uranium are the spins alone, without the orbital moments that spin–orbit coupling brings. The real moments on uranium, and their order, may be quite different, and in many such metals they vanish.", "Its orders lie further apart than couplings of spins could put them, mostly by their fillings of the 5f orbitals, so the order is in doubt."]}, "run_times": {"this_property": ["PBEsol single point, 2 runs (10 atoms, spin-polarised): 20 s (64 k-points) and 55 s (576 k-points) on 4 vCPUs (Intel Xeon).", "PBEsol relaxation (10 atoms, 256 k-points, spin-polarised, 5 steps): 56 s on 16 vCPUs (Intel Xeon).", "PBEsol DFPT electron–phonon coupling with its ground state and Boltzmann resistivity, stopped early after an imaginary phonon (10 atoms, 216 k-points, 8-point q-mesh, spin-polarised): 3.2 min on 60 vCPUs (Intel Xeon).", "Together these used 3.6 vCPU-hours."]}}